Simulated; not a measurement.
{"formula": "SrPdWO6", "space_group": "P312", "property": "Bader charges", "method": {"name": "r²SCAN, with Bader's analysis of the density", "program": "our DFT code", "known_error": "In our tests on over 100 crystals, our DFT code's and VASP's mean charges of an element differed by 0.01 e in the median, and by about 0.3 e at most, in perchlorates, where our DFT code's match a calculation with all the electrons."}, "notes": ["A Bader charge is not an oxidation state: in a salt it's usually smaller, and in an alloy it also counts how the atoms share the space.", "Our own script averages the atoms' charges, and gives any maximum of the density on a bond between two like atoms of a non-metal or metalloid to those atoms.", "The values leave out spin–orbit coupling.", "The remaining notes are on the crystal's structure and ground state.", "In our tests on compounds of Rh, Ir, Pd, Pt or Au with oxygen or a halogen, the gap in r²SCAN was typically 30 to 50% narrower than HSE06's, which may itself be too wide."], "values": {"mean_charges_e": {"Sr": 1.72, "Pd": 1.52, "W": 3.13, "O": -1.06}, "mean_basin_volumes_Å3": {"Sr": 17.7, "Pd": 11.1, "W": 8.7, "O": 14.7}}, "structure": {"cell": {"a": 5.215, "c": 5.342}, "sites": [["Sr", "1a", 0, 0, 0], ["Pd", "1d", "1/3", "2/3", 0.5], ["W", "1f", "2/3", "1/3", 0.5], ["O", "6l", 0.3824, 0.0112, 0.702]], "relaxed_in": "r²SCAN", "starting_structure": "a calculated one from the Alexandria database"}, "ground_state": {"method": "r²SCAN", "program": "our DFT code", "energy_above_hull_meV_per_atom": 86, "magnetic_order": "none"}, "run_times": {"this_property": ["Our DFT code, r²SCAN single point with Bader charges (9 atoms, 7×7×7 k-mesh): 13 s on 4 vCPUs (AMD EPYC)."]}}